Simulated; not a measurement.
{"formula": "Sr3LaNb3O12", "space_group": "R3", "property": "Bader charges", "method": {"name": "r²SCAN, with Bader's analysis of the density", "program": "our DFT code", "known_error": "In our tests on over 100 crystals, our DFT code's and VASP's mean charges of an element differed by 0.01 e in the median, and by about 0.3 e at most, in perchlorates, where our DFT code's match a calculation with all the electrons."}, "notes": ["Sites are numbered by element in the order of the structure's list, and are given only where an element's atoms differ by 0.05 e or more.", "A Bader charge is not an oxidation state: in a salt it's usually smaller, and in an alloy it also counts how the atoms share the space.", "Our own script averages the atoms' charges, and gives any maximum of the density on a bond between two like atoms of a non-metal or metalloid to those atoms.", "The remaining notes are on the crystal's structure and ground state.", "In a wide-gap oxide of Ti, V, Nb, Ta, Mo or W, the gap in r²SCAN is typically 0 to 15% below the measured edge of absorption, by our tests."], "values": {"mean_charges_e": {"Sr": 1.64, "La": 2.19, "Nb": 2.81, "O": -1.3}, "charges_of_unlike_sites_e": {"Nb1": 2.84, "Nb2": 2.78, "Nb3": 2.8, "O1": -1.34, "O2": -1.26, "O3": -1.26, "O4": -1.32}, "mean_basin_volumes_Å3": {"Sr": 16.1, "La": 17.6, "Nb": 9.1, "O": 13.4}}, "structure": {"cell": {"a": 5.673, "c": 27.304}, "sites": [["Sr", "3a", 0, 0, 0], ["Sr", "3a", 0, 0, 0.145], ["Sr", "3a", 0, 0, 0.4266], ["La", "3a", 0, 0, 0.5721], ["Nb", "3a", 0, 0, 0.287], ["Nb", "3a", 0, 0, 0.7101], ["Nb", "3a", 0, 0, 0.8619], ["O", "9b", 0.0002, 0.4361, 0.5783], ["O", "9b", 0.0019, 0.4358, 0.4064], ["O", "9b", 0.0042, 0.5666, 0.1663], ["O", "9b", 0.1161, 0.7796, 0.3236]], "relaxed_in": "r²SCAN", "starting_structure": "a calculated one from the Materials Project"}, "ground_state": {"method": "r²SCAN", "program": "our DFT code", "energy_above_hull_meV_per_atom": 5, "magnetic_order": "none"}, "run_times": {"this_property": ["Our DFT code, r²SCAN single point with Bader charges (19 atoms, 196 k-points): 11 s on 16 vCPUs (AMD EPYC)."]}}